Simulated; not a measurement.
{"material": "amorphous Al₆₉Si₃₁ oxide", "family": "silicate glasses and oxynitrides", "design": {"base": "Al", "second": "Si", "second_percent": 31, "third": null, "third_percent": 0, "fourth": null, "fourth_percent": 0, "nitrogen": 0}, "nominal_atomic_percent": {"Al": 25.99, "O": 62.34, "Si": 11.68}, "method": "One cell of this glass, which learned potentials quenched from the melt and DFT then relaxed. One cell's values scatter about the glass's. Springs kept the hot anions from pairing. So fast a quench leaves more disorder than a real glass has, and the composition may really crystallise or unmix. VASP then calculated the cells in r²SCAN+rVV10 at one k-point, without spin. A learned potential proposes how the ions follow a strain or a field, and directions in which it slides are pinned. That can leave one cell's modulus a fifth too high. The moduli are Voigt's averages, an upper bound. Neighbours are counted within 1.32 times the cation's usual distance to its three nearest anions, and their means are over the cations. The mean bond length averages each kind of bond's median. The formation energy is from the elements' crystals and molecules, with no correction. The electrons' responses are plain r²SCAN's. The spectrum is of independent electrons on a finer mesh, with the empty bands raised by HSE06's shift. Tauc's line is fitted where α is 30,000 to 200,000 per cm, and no gap is given where it ends well below the cells' lowest transitions. The index is at 633 nm, from ε∞ in a finite field, with that spectrum's dispersion.", "check_against_measurements": {"summary": "Against measurements on dense films and bulk glasses of oxides and oxynitrides, this method's mean error, and its root-mean-square error in a change, were: density 1% low and 5% (45 cases); Young's modulus 18% low and 21% (29 cases); index 1% high and 3% (34 cases); dielectric constant κ 3% low and 37% (76 cases); Tauc gap 13% low and 23% (31 cases, and 1 with no value). Over amorphous materials of all sorts, they were 1% high and 2% for 50 bond lengths, and 1% high and 13% for 53 coordination numbers. No formation energy or thermal conductivity was compared.", "properties": {"density": {"bar": "met", "least_change_taken_as_resolved": "12%"}, "Young's modulus": {"bar": "missed, with an error in a change of 21% (23% among films), against a bar of 11% and 64% for predicting no change", "least_change_taken_as_resolved": "26%"}, "refractive index": {"bar": "missed, with an error in a change of 4.1% among films, against a bar of 3.5% and 19% for predicting no change", "least_change_taken_as_resolved": "7%"}, "dielectric constant κ": {"bar": "missed, with an error in a change of 37% (45% among films), against a bar of 15% and 90% for predicting no change", "least_change_taken_as_resolved": "45%"}, "Tauc gap": {"bar": "missed, with an error in a change of 23%, against a bar of 9% and 39% for predicting no change", "least_change_taken_as_resolved": "26%"}, "mean bond length": {"bar": "missed, with an error in a change of 2.7% among films, against a bar of 2% and 22% for predicting no change", "least_change_taken_as_resolved": "4%"}, "mean coordination number": {"bar": "missed, with an error in a change of 13% (15% among films), against a bar of 10% and 69% for predicting no change", "least_change_taken_as_resolved": "17%"}}}, "atoms_in_the_cell": {"Al": 26, "O": 63, "Si": 12}, "density_g_per_cm3": 2.924, "youngs_modulus_gpa": 127.932, "mean_coordination": 4.395, "mean_bond_length_angstrom": 1.76, "formation_energy_ev_per_atom": -3.075, "static_dielectric_constant": 6.733, "refractive_index": 1.627, "tauc_gap_ev": 6.039, "bulk_modulus_gpa": 97.674, "shear_modulus_gpa": 49.907, "electronic_dielectric_constant": 2.61, "hse06_gap_between_levels_at_gamma_ev": 5.27, "failures": [], "structure_from_the_learned_potential": {"cubic_cell_side_angstrom": 10.528, "positions_angstrom": {"Al": [[4.159, 10.202, 2.532], [4.36, 0.373, 5.182], [6.467, 0.449, 9.046], [6.77, 10.08, 3.67], [4.707, 4.666, 0.821], [1.578, 8.61, 9.907], [6.99, 5.829, 9.457], [3.648, 2.158, 9.966], [7.035, 1.208, 6.507], [9.991, 10.465, 4.806], [10.483, 2.941, 5.859], [5.883, 8.033, 7.643], [8.448, 8.05, 3.404], [0.658, 2.134, 8.618], [10.007, 5.47, 3.257], [3.17, 2.365, 2.589], [0.729, 5.942, 5.958], [7.396, 3.832, 2.673], [3.462, 6.683, 5.785], [10.333, 2.425, 2.926], [1.159, 5.847, 0.762], [5.028, 5.0, 3.44], [1.993, 4.429, 3.837], [9.283, 9.799, 0.164], [5.676, 7.859, 4.49], [4.7, 5.047, 8.305]], "O": [[6.3, 0.26, 5.248], [5.95, 0.247, 2.218], [1.216, 7.419, 8.737], [10.482, 1.356, 1.536], [5.377, 4.063, 6.87], [4.668, 9.388, 4.09], [3.916, 1.115, 3.584], [6.022, 4.72, 1.986], [7.415, 5.425, 6.393], [2.132, 5.215, 9.963], [8.488, 5.261, 8.821], [3.843, 3.425, 8.596], [3.574, 9.98, 6.504], [10.365, 7.299, 3.798], [9.366, 3.634, 6.976], [9.012, 8.546, 1.433], [2.451, 7.711, 3.227], [9.297, 9.027, 9.126], [0.877, 9.69, 4.143], [1.136, 2.311, 6.953], [5.627, 4.661, 9.865], [3.787, 3.111, 0.949], [10.037, 6.222, 0.443], [9.184, 3.842, 2.828], [1.513, 2.813, 3.167], [3.258, 6.004, 7.665], [4.035, 8.831, 1.466], [2.406, 5.278, 5.333], [4.632, 6.432, 4.287], [10.086, 0.807, 8.806], [3.889, 6.075, 1.569], [8.534, 6.331, 2.558], [1.909, 7.507, 0.758], [5.461, 1.301, 10.387], [5.672, 6.548, 8.499], [9.823, 10.01, 6.465], [4.241, 1.974, 5.965], [10.018, 1.728, 4.566], [6.684, 8.413, 3.061], [8.583, 9.884, 3.856], [2.867, 9.441, 9.164], [7.583, 7.91, 7.415], [6.471, 4.265, 4.256], [3.666, 3.941, 3.382], [0.182, 4.567, 4.783], [7.776, 0.206, 7.788], [1.816, 1.724, 10.012], [0.709, 5.216, 7.662], [6.035, 1.791, 7.875], [5.391, 9.602, 8.436], [9.725, 6.706, 6.287], [7.466, 2.677, 5.789], [7.388, 6.857, 0.223], [1.757, 7.542, 5.655], [7.296, 2.348, 1.766], [7.657, 0.258, 0.052], [3.772, 1.159, 8.429], [2.683, 0.732, 1.581], [10.427, 3.514, 9.397], [0.656, 9.881, 0.28], [1.102, 5.285, 2.443], [4.937, 7.726, 6.21], [7.573, 7.451, 4.927]], "Si": [[1.222, 8.138, 4.197], [8.746, 6.961, 1.01], [9.742, 4.439, 8.297], [1.274, 0.809, 0.763], [1.866, 5.982, 8.57], [3.198, 7.53, 1.791], [9.34, 10.167, 7.974], [8.165, 6.878, 6.337], [6.74, 4.087, 5.884], [6.61, 1.13, 1.036], [4.552, 2.448, 7.429], [3.776, 10.096, 8.06]]}}, "structure_relaxed_by_dft": {"cubic_cell_side_angstrom": 10.514, "positions_angstrom": {"Al": [[4.155, 10.191, 2.522], [4.343, 0.364, 5.169], [6.454, 0.443, 9.039], [6.777, 10.073, 3.668], [4.69, 4.659, 0.819], [1.552, 8.597, 9.879], [6.966, 5.814, 9.453], [3.638, 2.148, 9.958], [7.025, 1.191, 6.503], [9.987, 10.464, 4.803], [10.481, 2.946, 5.849], [5.869, 8.023, 7.636], [8.45, 8.045, 3.409], [0.669, 2.13, 8.599], [9.996, 5.469, 3.257], [3.167, 2.361, 2.586], [0.729, 5.938, 5.949], [7.397, 3.844, 2.66], [3.462, 6.677, 5.77], [10.318, 2.425, 2.919], [1.159, 5.843, 0.766], [5.032, 4.987, 3.443], [1.996, 4.427, 3.826], [9.268, 9.776, 0.181], [5.669, 7.856, 4.481], [4.685, 5.037, 8.292]], "O": [[6.288, 0.233, 5.252], [5.95, 0.262, 2.226], [1.203, 7.397, 8.716], [10.461, 1.351, 1.537], [5.372, 4.054, 6.862], [4.65, 9.368, 4.077], [3.914, 1.118, 3.579], [6.008, 4.709, 1.979], [7.41, 5.417, 6.387], [2.127, 5.198, 9.955], [8.465, 5.249, 8.817], [3.831, 3.42, 8.586], [3.536, 9.97, 6.485], [10.342, 7.307, 3.793], [9.346, 3.615, 6.966], [9.001, 8.526, 1.448], [2.447, 7.713, 3.209], [9.301, 9.003, 9.127], [0.891, 9.699, 4.137], [1.158, 2.327, 6.941], [5.617, 4.642, 9.85], [3.78, 3.102, 0.953], [10.019, 6.206, 0.448], [9.183, 3.843, 2.825], [1.512, 2.815, 3.154], [3.247, 5.989, 7.647], [4.041, 8.83, 1.442], [2.403, 5.276, 5.319], [4.631, 6.423, 4.276], [10.087, 0.802, 8.778], [3.875, 6.069, 1.554], [8.513, 6.314, 2.569], [1.9, 7.502, 0.744], [5.451, 1.297, 10.377], [5.657, 6.538, 8.489], [9.804, 9.982, 6.453], [4.249, 1.966, 5.951], [10.015, 1.737, 4.563], [6.686, 8.411, 3.056], [8.585, 9.882, 3.85], [2.846, 9.428, 9.149], [7.572, 7.903, 7.42], [6.478, 4.268, 4.247], [3.667, 3.933, 3.38], [0.178, 4.562, 4.783], [7.766, 0.198, 7.791], [1.813, 1.722, 9.998], [0.697, 5.199, 7.651], [6.033, 1.789, 7.871], [5.37, 9.59, 8.416], [9.713, 6.7, 6.281], [7.454, 2.655, 5.771], [7.361, 6.845, 0.234], [1.755, 7.536, 5.642], [7.308, 2.361, 1.748], [7.65, 0.25, 0.058], [3.767, 1.159, 8.419], [2.685, 0.727, 1.575], [10.403, 3.495, 9.39], [0.649, 9.863, 0.283], [1.105, 5.292, 2.448], [4.927, 7.721, 6.202], [7.559, 7.451, 4.928]], "Si": [[1.225, 8.141, 4.187], [8.725, 6.943, 1.018], [9.718, 4.424, 8.289], [1.27, 0.805, 0.762], [1.859, 5.961, 8.558], [3.196, 7.531, 1.77], [9.33, 10.14, 7.967], [8.153, 6.873, 6.335], [6.74, 4.075, 5.876], [6.608, 1.136, 1.037], [4.548, 2.446, 7.419], [3.753, 10.082, 8.042]]}}, "run_times": ["melt and quench on the learned potential PET-MAD-S 1.6, 6 runs (98 to 101 atoms): 2,888 to 3,543 s each on 4 vCPUs (Intel Xeon).", "r²SCAN+rVV10 relaxation in VASP, 6 runs (98 to 101 atoms): 196 to 472 s each on 16 vCPUs (AMD EPYC, Intel Xeon).", "r²SCAN response to a field in VASP, 4 runs (98 to 101 atoms): 432 to 685 s each on 16 vCPUs (AMD EPYC, Intel Xeon).", "r²SCAN+rVV10 force constants in VASP, 4 runs (98 to 101 atoms): 333 to 536 s each on 16 vCPUs (AMD EPYC, Intel Xeon).", "r²SCAN+rVV10 elastic constants in VASP, 5 runs (98 to 101 atoms): 475 to 720 s each on 16 vCPUs (AMD EPYC, Intel Xeon).", "HSE06 levels in VASP, 4 runs (98 to 101 atoms): 95 to 150 s each on 16 vCPUs (AMD EPYC, Intel Xeon).", "r²SCAN optical spectrum in VASP, 4 runs (98 to 101 atoms): 277 to 398 s each on 16 vCPUs (Intel Xeon).", "r²SCAN response to a field in VASP (again, by damped steps, as the Born charges had missed their sum rule) (101 atoms): 939 s on 16 vCPUs (Intel Xeon).", "r²SCAN+rVV10 elastic constants in VASP, with no result: 821 s on 16 vCPUs (AMD EPYC)."]}